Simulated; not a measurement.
{"formula": "CuZn2F6", "space_group": "P2_1/c", "property": "band gap and magnetic moments under pressure", "method": {"name": "r²SCAN, from cells of slightly less and more volume with the shape and atoms relaxed, at 0 K", "program": "dft", "known_error": "In our tests of r²SCAN on nine mostly stiff crystals without moments, the gap's dE/d ln V was on average 1.0 eV from the measured one and its dE/dP 7 meV per GPa, though a soft crystal's error per GPa can be many times that, and those tests say nothing of a magnet's slopes."}, "notes": ["The remaining notes are on the crystal's structure and ground state.", "r²SCAN can choose the wrong magnetic order, or give one to a crystal that really has none."], "caution": "The crystal's structure or ground state is in some doubt; see the notes after the results.", "values": {"gap_slope_with_pressure_meV_per_GPa": -50.9, "gap_slope_with_log_volume_eV": 2.9, "least_direct_gap_slope_with_log_volume_eV": 2.77, "log_moment_slope_with_log_volume": 0.13, "hydrostatic_bulk_modulus_GPa": 57.1}, "structure": {"cell": {"a": 5.208, "b": 4.753, "c": 10.024, "beta": 118.42}, "sites": [["Cu", "2a", 0, 0, 0], ["Zn", "4e", 0.3185, 0.0273, 0.8117], ["F", "4e", 0.0019, 0.2094, 0.1712], ["F", "4e", 0.3229, 0.1893, 0.0042], ["F", "4e", 0.3514, 0.733, 0.1705]], "relaxed_in": "r²SCAN", "starting_structure": "a calculated one from the Alexandria database"}, "ground_state": {"method": "r²SCAN", "program": "dft", "energy_above_hull_meV_per_atom": 43, "band_gap_eV": 1.37, "magnetic_order": "ferromagnetic", "kind_of_order_is_decided_in_this_method": false}, "notes_on_the_results": {"notes": ["With 2% less and more volume (steps of 0.02 in ln V), and the shape and atoms relaxed, in the same magnetic order, the pressure changes by +1.18 and −1.10 GPa, which is a bulk modulus of 57.1 GPa. Each 1% of volume changes a by 0.19%, b by 0.80% and c by −0.10%, and the angles too.", "The r²SCAN gap changes by −55 meV when squeezed and by +61 meV when stretched, so dE/d ln V is 2.90 eV and dE/dP is −50.9 meV per GPa.", "The least direct gap changes by −52 meV when squeezed and by +59 meV when stretched, so its dE/d ln V is 2.77 eV and its dE/dP is −48.6 meV per GPa.", "The integral of the spin density's size, which is 0.12 μB per atom, changes by −0.25% when squeezed and by +0.25% when stretched, so d ln m/d ln V is 0.13. The net moment doesn't change.", "The remaining notes are on the crystal's structure and ground state.", "Another structure of this formula, one from Alexandria in space group P4_2/mnm, lies 23 meV per atom below the crystal.", "The magnetic order is undecided, since the lowest states are too close to rank with confidence.", "Without a U, the gap in r²SCAN of a compound with moments on an open d shell can be several times too narrow."]}, "run_times": {"this_property": ["r²SCAN relaxation in a fixed cell, 9 runs (18 atoms, 168 k-points, spin-polarised): from 36 s (3 steps) to 71 s (4 steps) on 16 vCPUs (Intel Xeon), summing to 7.9 min.", "r²SCAN single point with band energies, 3 runs (18 atoms, 168 k-points, bands at 69 k-points, spin-polarised): 23 to 51 s each on 16 vCPUs (Intel Xeon), summing to 98 s.", "Together these used 2.5 vCPU-hours."]}}